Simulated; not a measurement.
{"formula": "NaTlO2", "space_group": "R-3m", "property": "lattice thermal conductivity", "of": {"temperature_K": 300}, "method": {"name": "the phonons' Boltzmann equation with three-phonon, four-phonon and isotope scattering, and wave-like tunnelling between branches, on forces from r²SCAN", "program": "The DFT code, phono3py 4.13 and FourPhonon 1.3, with our own scripts for the force constants", "known_error": "In our test of r²SCAN near 300 K on 7 crystals with such strongly damped phonons, it was typically a factor of 1.4 from the measured value, and mostly too low."}, "notes": ["The conductivity is a mean over directions, for the perfect lattice as it is at 0 K, whether or not that survives to this temperature.", "The force constants were fitted to the forces in 108 randomly displaced supercells, with Born charges found by perturbation theory with r²SCAN.", "The strongest bonds set the cubic forces' share, which says little of a loosely held atom.", "The carriers' medians are weighted by the heat that each mode carries, and that of the free path needn't be the product of the other two. These medians follow whichever modes still carry the heat, so more scattering can raise them.", "Branches are counted from the lowest at each wavevector.", "The phonons' mesh has 3,249 wavevectors, and a listed mode's share of the heat is that of all its equivalent wavevectors together. The modes nearest Γ also stand for the longer waves that the mesh misses, so their shares, and those of the lowest frequencies, depend on the mesh.", "Tunnelling between branches is in the conductivity, and is left out of the shares of the heat and of the medians.", "The grains' walls are taken to scatter every phonon. The values by axis within one grain have the bulk crystal's tunnelling.", "Wavevectors q are in the reciprocal axes of the conventional cell.", "The vibrations are calculated without spin–orbit coupling, which can shift them with such heavy atoms."], "caution": "Some of these results are doubtful; see the notes after them.", "structure": {"cell": {"a": 3.366, "c": 16.42}, "sites": [["Na", "3a", 0, 0, 0], ["Tl", "3b", 0, 0, 0.5], ["O", "6c", 0, 0, 0.242]], "relaxed_in": "r²SCAN", "starting_structure": "a calculated one from the Materials Project"}, "values": {"conductivity_W_per_m_K": 5.7, "conductivity_by_axis_W_per_m_K": {"a": 6.6, "b": 6.6, "c": 3.9}, "isotopically_pure_conductivity_W_per_m_K": 5.7, "conductivity_in_100_nm_grains_W_per_m_K": 4.0, "conductivity_by_axis_within_one_100_nm_grain_W_per_m_K": {"a": 5.1, "b": 5.1, "c": 1.9}, "frequency_below_which_heat_is_carried_in_100_nm_grains_cm-1": {"50%": 82, "90%": 246}, "percent_of_heat_by_the_lowest_three_branches_in_100_nm_grains": 81, "lattice_thermal_diffusivity_mm2_per_s": 2.1, "isochoric_heat_capacity_MJ_per_m3_K": 2.7, "heat_carriers": {"median_free_path_nm": 20, "median_speed_km_per_s": 2.4, "median_lifetime_ps": 7.0, "percent_of_heat_capacity_that_carries_half_the_heat": 1.5}, "frequency_below_which_heat_is_carried_cm-1": {"50%": 60, "90%": 182}, "percent_of_heat_by_frequency_cm-1": {"0 to 50": 42, "50 to 100": 31, "100 to 150": 15, "150 to 200": 4, "200 to 250": 2, "250 to 300": 4, "over 300": 3}, "percent_of_heat_by_branch": {"1": 13, "2": 36, "3": 38, "4": 2, "5": 3, "6": 0, "7 to 12": 8}, "modes_that_carry_the_most_heat": [{"branch": 3, "at": "q = (0, 0, 1/3)", "equivalent_wavevectors": 2, "frequency_cm-1": 26, "speed_km_per_s": 3.7, "lifetime_ps": 240, "percent_of_heat": 6.2}, {"branch": 3, "at": "q = (1/19, 0, 0)", "equivalent_wavevectors": 6, "frequency_cm-1": 29, "speed_km_per_s": 4.7, "lifetime_ps": 45, "percent_of_heat": 4.5}, {"branch": 2, "at": "q = (0, 1/19, 1/3)", "equivalent_wavevectors": 6, "frequency_cm-1": 22, "speed_km_per_s": 2.5, "lifetime_ps": 110, "percent_of_heat": 2.9}, {"branch": 1, "at": "q = (1/19, 0, 1/3)", "equivalent_wavevectors": 6, "frequency_cm-1": 22, "speed_km_per_s": 2.5, "lifetime_ps": 99, "percent_of_heat": 2.6}, {"branch": 2, "at": "q = (1/19, 0, 0)", "equivalent_wavevectors": 6, "frequency_cm-1": 15, "speed_km_per_s": 2.5, "lifetime_ps": 82, "percent_of_heat": 2.3}, {"branch": 2, "at": "q = (1/19, 0, 1/3)", "equivalent_wavevectors": 6, "frequency_cm-1": 22, "speed_km_per_s": 2.4, "lifetime_ps": 86, "percent_of_heat": 2.2}, {"branch": 3, "at": "q = (0, 1/19, 1/3)", "equivalent_wavevectors": 6, "frequency_cm-1": 37, "speed_km_per_s": 4.1, "lifetime_ps": 27, "percent_of_heat": 2.0}, {"branch": 2, "at": "q = (1/19, 1/19, 2/3)", "equivalent_wavevectors": 12, "frequency_cm-1": 41, "speed_km_per_s": 2.3, "lifetime_ps": 56, "percent_of_heat": 1.8}], "heat_capacity_weighted_anharmonic_linewidth_percent_of_frequency": 4.4, "cubic_forces_at_classical_thermal_displacements_percent_of_harmonic": 23, "four_phonon_percent_of_heat_carrying_phonons_scattering": 10, "tunnelling_percent_of_conductivity": 4}, "ground_state": {"method": "r²SCAN", "program": "dft", "energy_above_hull_meV_per_atom": 0, "magnetic_order": "none"}, "notes_on_the_results": {"notes": ["The conductivity would be 12% higher without four-phonon scattering, and 3% lower in the relaxation-time approximation.", "Our own correction for the longest sound waves, which phono3py's mesh samples poorly, gives 10% of the conductivity.", "Tunnelling isn't calculated again for the mean values without four-phonon scattering, with one isotope of each element and in grains, but is held at 0.25 W/(m K).", "By the fitted force constants, the lowest optical mode at Γ is 138 cm⁻¹, moving the atoms mostly perpendicular to c, with 86% of its kinetic energy on Na and 13% on Tl; and the lowest mode of the waves that double the cell, at q = (0, 0, 3/2), is 46 cm⁻¹, moving the atoms mostly perpendicular to c, with 91% of its kinetic energy on Tl.", "At 300 K its phonons are strongly damped. Heat then also shifts their frequencies, which is left out, and can change the value by a third or more.", "A separate calculation of its harmonic spectrum, by frozen waves, found no imaginary mode at its own wavevectors.", "The remaining notes are on the crystal's structure and ground state.", "At its size, the gap in r²SCAN is typically 20 to 40% too narrow, by our tests, and can be under half the real one."]}, "run_times": {"this_property": ["Drawing of randomly displaced supercells: 1 s on 4 vCPUs (AMD EPYC).", "r²SCAN single point, 108 runs: from 7 s (16 atoms, 3×3×3 k-mesh) to 25 s (32 atoms, 18 k-points) on 4 vCPUs (AMD EPYC), summing to 24 min.", "r²SCAN single point, 4 runs (32 atoms): from 12 s (32 k-points) to 24 s (36 k-points) on 16 vCPUs, summing to 64 s.", "r²SCAN DFPT permittivity and Born charges with their ground state (4 atoms, 500 k-points, further k-points of its own for the field's response): 37 s on 4 vCPUs (AMD EPYC).", "phono3py and FourPhonon, phonon Boltzmann transport with three-phonon scattering and randomly sampled four-phonon processes, after a fit of force constants to given forces (4 atoms, 3,249 three-phonon q-points): 2.4 min on 16 vCPUs (Intel Xeon).", "Together these used 2.5 vCPU-hours."]}}